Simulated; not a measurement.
{"property": "adsorption energy", "adsorbate": "Pt(MeCp)Me3", "adsorbate_name": "trimethyl(methylcyclopentadienyl)platinum", "adsorbate_formula": "C9H16Pt", "surface": "bare MgO(100)", "series": ["Adsorption of Pt(MeCp)Me3 on bare oxides, changing the oxide"], "definition": "The energy of the slab with one adsorbate, less those of the relaxed clean slab and the free adsorbate, so that a negative one means binding. It has no zero-point, thermal or spin–orbit term.", "method": "Plane-wave PAW DFT, with a dipole correction and Gaussian smearing of 0.01 eV, extrapolated to none. r²SCAN+rVV10 relaxed the slabs at a cutoff of 570 eV with the Γ point. rev-vdW-DF2, RPBE-D3, HSE06-D3 and ωB97M-V are self-consistent single points on those structures, at 510 eV (570 for ωB97M-V). D3 is the dftd3 library's, with zero damping for RPBE and Becke–Johnson damping for HSE06. The free adsorbate is in a box, at Γ, relaxed from a conformer that the learned potential OrbMol chose. The DFT code's cutoffs are the middle of a smooth edge, and its single points have its search for lower electronic states. The slab's runs have no spin, and that with the adsorbate was tested for a magnetic state.", "slab": "The slab was cut from the bulk crystal, with 3 planes, of which the lowest is held. Its back is bare and relaxed. Its cell has 48 Mg and 48 O, and one adsorbate on one side, which is 0.71 per nm².", "search": "The learned potential PET-MAD with D3 and another learned potential proposed poses from 240 starts and 48 further moves. DFT took a few steps in 14 trials, and went on to relax 4. The search was for the whole molecule, and didn't look for its reactions, whose products may lie much lower. A further search with PET-MAD, from 80 more starts, let the molecule's ligands slip on its metal, and DFT's trials include its best whole poses. Starts were put in contact, so a barrier may lie between the gas and a structure here.", "known_errors": "Against 25 measured energies of small molecules on bare MgO, TiO₂ and ZnO, r²SCAN+rVV10 passed our check. It missed them by 0.12 eV on average (20% of their mean), always binding too strongly, and changes between like cases by 0.08 eV (23%). The other methods' errors in the energies were 9% in rev-vdW-DF2, 17% in RPBE-D3, 24% in HSE06-D3 and 19% in ωB97M-V. None of those adsorbates had Pt, so this case counts as unchecked. In 76 adsorptions of molecules on silicon and, less often, its oxide and nitride, mostly weak ones, the mean differences from our values corrected to CCSD(T) were 8% (0.05 eV) for r²SCAN+rVV10, 10% for rev-vdW-DF2, 12% for ωB97M-V, 15% for RPBE-D3 and 17% for HSE06-D3. In 70 random cases, two searches that were at least as thorough as this one differed by over 0.05 eV in five (by up to 1.2 eV, or about 50%), and in a sixth only one of them found a minimum with the molecule whole. So a lower structure is missed in a few per cent or more. In 25 cases, 1.3 to 2 times the area moved the energy by 0.02 eV on average (1%), and 0.19 at most. In 27 cases on nine crystalline faces, a slab half as thick again moved it by 0.01 eV on average (1%) and 0.08 at most, but on rutile TiO₂(110) the thickness moved it by up to 0.3 eV (12%).", "adsorption_energy_eV": {"r²SCAN+rVV10": -0.73, "rev-vdW-DF2": -0.56, "RPBE-D3": -1.04, "HSE06-D3": -1.08, "ωB97M-V": -0.77}, "agreement": "The 5 functionals agree on the sign. They span 0.52 eV, or 71% of r²SCAN+rVV10's value.", "log10_of_the_desorption_rate_per_s": {"about": "Only an estimate, which takes the binding energy for the barrier. Its prefactor of 1e16 per second is assumed, and could be off by two or three powers of ten. Each 0.1 eV of error in the energy is about another, and r²SCAN+rVV10 mostly binds too strongly, so the true rate is probably higher, and may lie outside the range. A reaction may come first.", "150 °C": {"r²SCAN+rVV10": 7, "range_over_the_functionals": [3, 9]}, "300 °C": {"r²SCAN+rVV10": 10, "range_over_the_functionals": [7, 11]}}, "in_r²SCAN+rVV10": {"geometry": {"about": "A bond here is a distance within 0.4 Å of the sum of two covalent radii, or 0.3 Å with H.", "binding": "No atom of it is within bonding distance of the surface, and it has no ordinary hydrogen bond.", "pair_that_comes_nearest_to_a_bond_ang": {"adsorbate H to surface Mg": 2.49}, "height_of_its_lowest_C_over_the_outermost_Mg_and_O_ang": 3.04, "its_most_changed_bonds_free_and_adsorbed_ang": {"Pt–C": [[2.325, 2.311], [2.328, 2.314], [2.332, 2.326], [2.327, 2.332]]}, "largest_move_in_the_slab_but_for_H_ang": {"O": 0.03}, "shortest_distance_to_its_periodic_images_ang": 5.13}, "parts_of_the_energy_eV": {"straining_the_slab": 0.02, "straining_the_adsorbate": 0.04, "between_its_periodic_images_without_the_slab": -0.01, "joining_the_two_in_those_shapes": -0.78}, "rVV10's_term_within_the_whole_eV": -0.46, "bader_charges_e": {"net_on_the_adsorbate's_atoms": -0.08}, "dipole_of_the_free_adsorbate_debye": 1.8, "shift_of_the_vacuum_level_on_adsorption_eV": -0.19, "structure": {"about": "In Å, from the slab's nearest atom, with z along the outward normal.", "cell_ang": [[11.866, 0.0, 0.0], [0.0, 11.866, 0.0], [0.0, 0.0, 25.0]], "adsorbate": ["Pt -2.02 2.02 4.01", "C -0.54 0.39 3.26", "C 0.24 1.38 3.93", "C 1.31 2.20 3.30", "C -0.18 1.42 5.29", "C -1.20 0.43 5.47", "C -1.42 -0.20 4.22", "H -0.41 0.10 2.22", "H 1.59 3.04 3.94", "H 0.98 2.60 2.34", "H 2.21 1.60 3.13", "H 0.23 2.06 6.05", "H -1.72 0.21 6.39", "H -2.14 -0.98 4.03", "C -1.77 3.82 3.04", "H -1.43 4.58 3.75", "H -2.69 4.17 2.56", "H -0.99 3.67 2.28", "C -3.18 3.14 5.29", "H -2.53 3.73 5.94", "H -3.79 2.47 5.90", "H -3.84 3.81 4.74", "C -3.81 1.72 3.02", "H -4.57 1.39 3.73", "H -4.15 2.63 2.52", "H -3.63 0.93 2.28"], "nearest_atoms_of_the_slab": ["O 0.00 0.00 0.00", "Mg -1.49 4.45 -0.03", "Mg -4.45 1.49 -0.02", "O -2.96 0.00 -0.01", "O 0.00 2.96 0.00", "Mg 1.49 1.48 -0.05", "O -2.97 2.97 -0.03", "Mg -1.49 1.49 -0.04", "Mg -1.49 -1.49 -0.06", "Mg 1.48 4.46 -0.05", "O 2.96 2.97 0.00", "O -5.94 2.97 -0.01", "O -2.97 5.94 -0.01", "Mg -4.45 4.45 -0.05", "Mg 1.49 -1.49 -0.05", "O 0.00 5.93 0.00", "O -5.93 0.00 0.00", "Mg -4.45 -1.48 -0.05", "O 2.96 0.00 0.00", "O 0.00 -2.96 0.00", "Mg 4.45 1.49 -0.04"]}}, "orbital_levels_from_the_vacuum_eV": {"about": "A thin slab's edges differ from a thick crystal's, and may be those of either face. An empty level within 1.2 eV of the vacuum is left out.", "r²SCAN+rVV10": {"clean_slab_over_the_whole_zone": {"highest_filled": -5.45, "lowest_empty": -1.36}, "free_adsorbate": {"highest_filled": -5.28}, "with_the_adsorbate_on_the_mesh": {"highest_filled": -5.25, "shares_of_those_on_the_adsorbate": [0.02]}}, "HSE06": {"clean_slab_over_the_whole_zone": {"highest_filled": -6.1, "lowest_empty": -1.22}, "free_adsorbate": {"highest_filled": -5.83}, "with_the_adsorbate_on_the_mesh": {"highest_filled": -5.78, "shares_of_those_on_the_adsorbate": [0.97]}}}, "runs_below": "They are those on the slab with its adsorbate, and any that ran out of memory. The references' had like inputs, and are left out with their warnings. The first steps were stopped after six on purpose, which the DFT code can call a failure.", "run_times": ["relaxations with a learned potential, and not DFT (122 atoms): 49 s on one shared H100.", "search for poses with the learned potential PET-MAD-S 1.6.0 and D3, 2 runs (122 atoms): 1,631 to 1,748 s each on 16 vCPUs (AMD EPYC).", "r²SCAN+rVV10 first steps from several poses in the DFT code, 4 runs (122 atoms): 364 to 703 s each on 8 vCPUs (AMD EPYC, Intel Xeon).", "r²SCAN+rVV10 relaxation, 4 runs (122 atoms): 34 to 367 s each on 8 vCPUs (AMD EPYC, Intel Xeon).", "r²SCAN+rVV10 single point, 2 runs (122 atoms): 312 to 417 s each on 8 vCPUs (AMD EPYC).", "rev-vdW-DF2 and RPBE single points (122 atoms): 61 s on 8 vCPUs (AMD EPYC).", "HSE06 single point (122 atoms): 361 s on 8 vCPUs (AMD EPYC).", "ωB97M-V single point (122 atoms): 1,537 s on 8 vCPUs (Intel Xeon)."]}